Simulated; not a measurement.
{"formula": "CdNi2TeO6", "space_group": "R3", "property": "Bader charges", "method": {"name": "r²SCAN+U (U = 2.4 eV on Ni), with Bader's analysis of the density", "program": "our DFT code", "known_error": "In our tests on over 100 crystals, our DFT code's and VASP's mean charges of an element differed by 0.01 e in the median, and by about 0.3 e at most, in perchlorates, where our DFT code's match a calculation with all the electrons."}, "notes": ["A Bader charge is not an oxidation state: in a salt it's usually smaller, and in an alloy it also counts how the atoms share the space.", "Our own script averages the atoms' charges, and gives any maximum of the density on a bond between two like atoms of a non-metal or metalloid to those atoms.", "The values leave out spin–orbit coupling.", "The remaining notes are on the crystal's structure and ground state.", "In our tests on oxides of divalent Mn or Ni, the gap in r²SCAN with a U was mostly too narrow, by up to 1.8 eV.", "r²SCAN+U can choose the wrong magnetic order, or give one to a crystal that really has none."], "structure": {"cell": {"a": 5.247, "c": 14.23}, "sites": [["Cd", "3a", 0, 0, 0], ["Ni", "3a", 0, 0, 0.2085], ["Ni", "3a", 0, 0, 0.7198], ["Te", "3a", 0, 0, 0.5203], ["O", "9b", 0.0176, 0.3385, 0.1212], ["O", "9b", 0.0691, 0.7016, 0.2766]], "relaxed_in": "r²SCAN+U (U = 2.4 eV on Ni)", "starting_structure": "a calculated one from the Alexandria database"}, "values": {"mean_charges_e": {"Cd": 1.38, "Ni": 1.34, "Te": 3.35, "O": -1.23}, "mean_basin_volumes_Å3": {"Cd": 13.8, "Ni": 9.1, "Te": 8.9, "O": 12.0}}, "ground_state": {"method": "r²SCAN+U", "program": "our DFT code", "energy_above_hull_meV_per_atom": 8, "magnetic_order": "ferrimagnetic"}, "notes_on_the_results": {"notes": ["The remaining notes are on the crystal's structure and ground state.", "Its opposed Ni moments are equal, as in an antiferromagnet, and it counts as ferrimagnetic only because no symmetry relates their sites."]}, "run_times": {"this_property": ["Our DFT code, r²SCAN+U single point with Bader charges (10 atoms, 7×7×7 k-mesh, spin-polarised): 53 s on 4 vCPUs (AMD EPYC)."]}}